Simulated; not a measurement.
{"formula": "Ta6Cr3Fe3C2", "space_group": "Imm2", "property": "Bader charges", "method": {"name": "r²SCAN, with Bader's analysis of the density", "program": "our DFT code", "known_error": "In our tests on over 100 crystals, our DFT code's and VASP's mean charges of an element differed by 0.01 e in the median, and by about 0.3 e at most, in perchlorates, where our DFT code's match a calculation with all the electrons."}, "notes": ["Sites are numbered by element in the order of the structure's list, and are given only where an element's atoms differ by 0.05 e or more.", "A Bader charge is not an oxidation state: in a salt it's usually smaller, and in an alloy it also counts how the atoms share the space.", "Our own script averages the atoms' charges, and gives any maximum of the density on a bond between two like atoms of a non-metal or metalloid to those atoms.", "Electrons between the atoms, as in an electride, count as an atom's unless the density has a maximum there.", "The values leave out spin–orbit coupling.", "The remaining notes are on the crystal's structure and ground state.", "r²SCAN puts the magnetic metals Cr, Fe and Co too low in energy beside many of their compounds, so one that has been made can seem unstable, most of all where that element is among its competing phases.", "r²SCAN can give a metal moments that are too large, or that the real one lacks, and can choose the wrong order."], "values": {"mean_charges_e": {"Ta": 1.09, "Cr": -0.12, "Fe": -0.66, "C": -2.11}, "charges_of_unlike_sites_e": {"Cr1": -0.11, "Cr2": -0.2, "Cr3": -0.04}, "mean_basin_volumes_Å3": {"Ta": 14.3, "Cr": 12.5, "Fe": 13.7, "C": 11.0}}, "structure": {"cell": {"a": 8.064, "b": 8.095, "c": 11.437}, "sites": [["Ta", "2a", 0, 0, 0], ["Ta", "2a", 0, 0, 0.3875], ["Ta", "2b", 0, 0.5, 0.1362], ["Ta", "2b", 0, 0.5, 0.7517], ["Ta", "8e", 0.1934, 0.1935, 0.1946], ["Ta", "8e", 0.1914, 0.3077, 0.9438], ["Cr", "4c", 0.2464, 0, 0.8204], ["Cr", "4d", 0, 0.1558, 0.7701], ["Cr", "4d", 0, 0.2527, 0.5689], ["Fe", "4c", 0.159, 0, 0.6132], ["Fe", "4c", 0.3411, 0, 0.0233], ["Fe", "4d", 0, 0.3429, 0.3652], ["C", "4c", 0.2499, 0, 0.3192], ["C", "4d", 0, 0.2505, 0.0692]], "relaxed_in": "r²SCAN", "starting_structure": "a calculated one from the Materials Project"}, "ground_state": {"method": "r²SCAN", "program": "our DFT code", "energy_above_hull_meV_per_atom": 81, "magnetic_order": "ferromagnetic"}, "run_times": {"this_property": ["Our DFT code, r²SCAN single point with Bader charges (28 atoms, 6×6×6 k-mesh, spin-polarised): 8.4 min on 16 vCPUs (Intel Xeon)."]}}